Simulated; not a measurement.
{"reaction": "AsMe2(OSiMe3) → AsMe2 + OSiMe3", "what": "Loss of OSiMe3 from dimethyl(trimethylsiloxy)arsine as a radical, in the gas", "ligands": {"Me": "methyl", "OSiMe3": "trimethylsiloxo"}, "about": "Each species is calculated as one uncharged molecule in vacuum, in its lowest form found, whatever its form in a real solid, liquid or vapour. Molecules are chosen to fill series, and some have never been made.", "series": ["Loss of OSiMe3 from MMe2(OSiMe3) as a radical, in the gas", "Loss of X from AsMe2X as a radical, in the gas", "Loss of OSiMe3 from As(OSiMe3)Z2 as a radical, in the gas"], "method": {"program": "The DFT code, in Gaussian basis sets, with all electrons and scalar relativity (X2C).", "structures": "Shapes, conformers and spins were searched with the learned potential OrbMol-v2. The lowest few of each spin were then relaxed in PBE0-D3(BJ), which also gave the harmonic vibrations. That used x2c-TZVPPall on C and H, and the energies' basis on other atoms.", "energies": "Single points on those structures, each with a search for lower electronic states, in x2c-TZVPPall (quadruple zeta from K on) with added diffuse functions, and with no counterpoise correction. Open shells are unrestricted, and so is a singlet where that lowers it. Each species has the spin that is lowest in ωB97M-V, which is the main method. ωB97M(2) is a double hybrid.", "CCSD(T)": "On restricted Hartree–Fock orbitals, in x2c-TZVPPall, plus MP2's change on going to x2c-QZVPPall with added diffuse functions. Hf to Hg instead have cc-pwCVTZ-PP and cc-pwCVQZ-PP, with core potentials. The valence is correlated, with any shells just under it, and the rest is frozen. It isn't extrapolated to a complete basis.", "thermal_terms": "An ideal gas at 1 bar, of rigid rotors with PBE0-D3(BJ)'s unscaled harmonic vibrations. The entropy of modes under about 100 cm⁻¹ is damped by Grimme's formula. Only one conformer counts, so entropies and free energies of floppy molecules are rough. All the methods share these terms, and the spin–orbit shift.", "charges_and_bond_orders": "Intrinsic charges and spin populations come from the DFT code's own form of intrinsic atomic orbitals, and bond orders are Wiberg–Mayer indices in similar orbitals.", "spin_orbit_coupling": "Only degenerate radicals' first-order lowering is counted, from their PBE0 orbitals, or for a free atom from the DFT code's built-in PBE atom."}, "check_against_measurements": "This reaction counts as unchecked, as the check had too few cases like it. On 36 measured main-group bond enthalpies (nearly all to H, halogens or alkyls, and none of them to Ga or In), ωB97M-V is off by a mean of 10 kJ/mol (3.1%), and passes the marks that were set beforehand.", "check_of_the_search": "Of 139 random reactions that were searched again, with 2.5 times the effort and other random starts, 0 of 263 species and 2 of 32 saddles came out over 4 kJ/mol lower. The largest fall in a barrier was 41 kJ/mol (13%). The reaction enthalpies moved by a mean of 0.1 kJ/mol (0.04%). That leaves out 1 whose repeat hadn't ended.", "products_less_reactants": {"enthalpy_at_298_K_kJ_per_mol": {"ωB97M-V": 362.0, "PBE0-D3(BJ)": 350.1, "r²SCAN-D4": 342.9, "ωB97M(2)": 374.0, "CCSD(T)": 369.6}, "agreement": "The 5 values agree on its sign. They span 31 kJ/mol, or 9% of ωB97M-V's.", "its_parts_kJ_per_mol": {"ωB97M-V electronic energy": 371.5, "spin–orbit shift": -0.7, "PBE0-D3(BJ) zero-point energy": -10.1, "heating to 298 K": 1.4}, "PBE0-D3(BJ)_entropy_at_298_K_J_per_mol_K": 180, "ωB97M-V_Gibbs_energy_at_1_bar_kJ_per_mol": {"298 K": 308, "500 K": 270, "700 K": 232}, "D3(BJ)_dispersion's_part_of_PBE0's_value_kJ_per_mol": 14.6}, "the_broken_bond_in_PBE0-D3(BJ)": {"ligand": "OSiMe3", "distances_Å": {"As–O": 1.798}, "bond_order": 0.79, "relaxed_force_constant_N_per_m": 330, "ligand's_intrinsic_charge_e": -0.44, "ligand's_Bader_charge_e": -0.62, "electronic_energy_to_part_the_unrelaxed_fragments_kJ_per_mol": 363, "their_relaxation_afterwards_kJ_per_mol": {"the rest": -1, "the ligand": -3}}, "ceilings_on_the_rate": {"method": "A rough ceiling, as no path was searched: the equilibrium constant, times the rate at which the two products would rejoin if every collision of hard spheres 5 Å across did so, and at most kT/h. A barrier to rejoining, a change of spin or the need to line up makes the real rate lower, perhaps by powers of ten. It's the forward rate alone, in the high-pressure limit, so a small molecule at a reactor's pressure can be far slower, and a surface far faster. The rates aren't checked against measurements, and an error of 10 kJ/mol changes one 8-fold at 300 °C. The methods share their entropies, whose error can be tenfold too, and isn't in the spread.", "200 °C": {"log10_of_the_rate_per_s": {"ωB97M-V": -20.6, "PBE0-D3(BJ)": -19.3, "r²SCAN-D4": -18.5, "ωB97M(2)": -21.9, "CCSD(T)": -21.5}, "spread_across_methods_in_powers_of_ten": 3.4, "in_ωB97M-V": {"set_by": "the products' parting", "ΔH_kJ_per_mol": 360, "log10_of_the_prefactor_of_exp(−ΔH/RT)_per_s": 19.2}}, "300 °C": {"log10_of_the_rate_per_s": {"ωB97M-V": -13.6, "PBE0-D3(BJ)": -12.5, "r²SCAN-D4": -11.9, "ωB97M(2)": -14.7, "CCSD(T)": -14.3}, "spread_across_methods_in_powers_of_ten": 2.8, "in_ωB97M-V": {"set_by": "the products' parting", "ΔH_kJ_per_mol": 359, "log10_of_the_prefactor_of_exp(−ΔH/RT)_per_s": 19.1}}, "400 °C": {"log10_of_the_rate_per_s": {"ωB97M-V": -8.7, "PBE0-D3(BJ)": -7.8, "r²SCAN-D4": -7.2, "ωB97M(2)": -9.7, "CCSD(T)": -9.3}, "spread_across_methods_in_powers_of_ten": 2.4, "in_ωB97M-V": {"set_by": "the products' parting", "ΔH_kJ_per_mol": 358, "log10_of_the_prefactor_of_exp(−ΔH/RT)_per_s": 19.0}}}, "species": [{"species": "AsMe2(OSiMe3)", "name": "dimethyl(trimethylsiloxy)arsine", "formula": "C5H15AsOSi", "spin": "singlet", "starts_relaxed": {"by the learned potential": 32, "by DFT, until clearly higher": 3}, "in_PBE0-D3(BJ)": {"bonds_to_the_centre": [{"ligand": "Me", "count": 2, "distances_Å": {"As–C": 1.952}, "bond_order": 0.97, "relaxed_force_constant_N_per_m": 250, "ligand's_intrinsic_charge_e": -0.18}, {"ligand": "OSiMe3", "count": 1, "distances_Å": {"As–O": 1.798}, "bond_order": 0.79, "relaxed_force_constant_N_per_m": 330, "ligand's_intrinsic_charge_e": -0.44}], "angles_degrees": {"C–As–C": [97], "C–As–O": [96]}, "centre's_charge_e": {"intrinsic": 0.81, "Bader": 1.21}, "dipole_moment_D": 0.68, "highest_filled_level_eV": -6.67, "orbital_gap_eV": 6.47, "zero_point_energy_kJ_per_mol": 496.1, "entropy_at_298_K_J_per_mol_K": 496, "strongest_harmonic_infrared_bands_[cm⁻¹,km/mol]": [[818, 61], [856, 120], [861, 117], [953, 522], [1273, 148]], "atoms_Å": "As 0.000 0.000 0.000; C 1.755 -0.841 0.154; H 1.835 -1.652 -0.569; H 2.529 -0.095 -0.035; H 1.878 -1.233 1.163; C 0.066 0.306 -1.927; H 0.813 1.072 -2.144; H -0.908 0.654 -2.268; H 0.326 -0.622 -2.436; C -2.829 -3.584 0.236; Si -2.330 -1.861 0.740; C -3.650 -0.624 0.265; C -2.027 -1.772 2.583; O -0.932 -1.536 -0.081; H -2.991 -3.640 -0.843; H -3.752 -3.889 0.734; H -2.050 -4.304 0.496; H -3.348 0.393 0.528; H -4.591 -0.833 0.780; H -3.843 -0.651 -0.810; H -2.935 -2.005 3.144; H -1.701 -0.771 2.879; H -1.254 -2.482 2.886"}}, {"species": "AsMe2", "name": "dimethylarsenic", "formula": "C2H6As", "spin": "doublet", "⟨S²⟩_in_ωB97M-V": 0.753, "starts_relaxed": {"by the learned potential": 16, "by DFT, until clearly higher": 1}, "in_PBE0-D3(BJ)": {"bonds_to_the_centre": [{"ligand": "Me", "count": 2, "distances_Å": {"As–C": 1.963}, "bond_order": 1.01, "relaxed_force_constant_N_per_m": 243, "ligand's_intrinsic_charge_e": -0.17}], "angles_degrees": {"C–As–C": [96]}, "centre's_charge_e": {"intrinsic": 0.34, "Bader": 0.58}, "centre's_intrinsic_spin_population": 0.99, "dipole_moment_D": 1.13, "highest_filled_level_eV": -5.79, "orbital_gap_eV": 3.56, "zero_point_energy_kJ_per_mol": 190.6, "entropy_at_298_K_J_per_mol_K": 309, "strongest_harmonic_infrared_bands_[cm⁻¹,km/mol]": [[589, 31], [912, 22], [1459, 19], [3046, 22], [3156, 14]], "atoms_Å": "As 0.000 0.000 0.000; C 1.621 -0.310 -1.063; H 2.457 0.257 -0.650; H 1.878 -1.371 -1.050; H 1.450 0.003 -2.092; C 0.733 -0.680 1.690; H -0.020 -0.608 2.472; H 1.035 -1.723 1.577; H 1.607 -0.094 1.979"}}, {"species": "OSiMe3", "name": "trimethylsiloxyl radical", "formula": "C3H9OSi", "smiles": "C[Si](C)(C)[O]", "spin": "doublet", "⟨S²⟩_in_ωB97M-V": 0.754}], "run_times": ["search over shapes, conformers and spins, with the learned potential OrbMol-v2, 3 runs (9 to 23 atoms): 18 to 149 s each on 4 vCPUs (AMD EPYC, Intel Xeon).", "PBE0-D3(BJ) relaxations and vibrations, in the DFT code (23 atoms): 205 s on 8 vCPUs (AMD EPYC).", "single points in four functionals, with PBE0's charges and bond orders, in the DFT code (23 atoms): 164 s on 8 vCPUs (AMD EPYC).", "PBE0-D3(BJ) relaxations and vibrations, in the DFT code, 2 runs (9 to 14 atoms): 40 to 65 s each on 4 vCPUs (AMD EPYC).", "single points in four functionals, with PBE0's charges and bond orders, in the DFT code, 2 runs (9 to 14 atoms): 40 to 90 s each on 4 vCPUs (AMD EPYC).", "CCSD(T) in a triple-zeta basis, and MP2 in a quadruple-zeta one, in the DFT code (23 atoms): 475 s on 32 vCPUs (AMD EPYC).", "CCSD(T) in a triple-zeta basis, and MP2 in a quadruple-zeta one, in the DFT code (9 atoms): 69 s on 8 vCPUs (AMD EPYC).", "CCSD(T) in a triple-zeta basis, and MP2 in a quadruple-zeta one, in the DFT code (14 atoms): 172 s on 16 vCPUs (AMD EPYC).", "PBE0-D3(BJ) single points of the two unrelaxed fragments, in the DFT code (14 atoms): 10 s on 8 vCPUs (AMD EPYC)."]}